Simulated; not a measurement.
{"material": "Ti₅Si₃ on InP(001)", "family": "semiconductors under one contact", "design": {"semiconductor": "InP", "face": "(001)", "contact": "Ti5Si3"}, "name": "Ti₅Si₃ on InP(001)", "semiconductor": "InP", "semiconductor_face": "(001)", "contact": "Ti5Si3", "contact_structure": "Mn₅Si₃ type", "contact_space_group": "P6_3/mcm", "spin": "none, so any magnetic order is left out", "terminating_element": null, "segregated_element": null, "method": "Periodic cells of alternating semiconductor and contact, each with two interfaces and its own orientation of the contact, which takes the strain. The learned potential PET-MAD chose each cell's endings and arrangement. Our DFT code then relaxed all but the semiconductor's middle in r²SCAN (PAW, 480 eV). A barrier joins r²SCAN's Fermi level to the bulk's HSE06 band edges through the electrostatic potential in that middle, with spin–orbit coupling in the valence edge. It and the interface energy are means of the cell's two interfaces. The interface energy is against the bulk semiconductor and the strained contact, whose strain energy is the learned potential's, at the chemical potentials given, which are in the middle of any range that is left free, and against the pure element for any added atoms. That with no reservoir has each cell at the potentials that favour it least, of those that the two crystals allow. A relaxation has settled once its forces are under 0.12 eV/Å and the next step promises under 0.03 eV, or once they are under 0.35 eV/Å and two steps have gained under 0.03 eV.", "check_against_measurements": {"summary": "The calculated electron barriers were compared with 84 published values, for cleanly laid metals and a few silicides on 16 semiconductors, and their difference between two semiconductors under one contact was 0.42 eV off (root mean square), or 0.38 eV without two partly finished cases. Diamond, SiC, GaN and ZnO were then set aside, as their barriers had been 0.6 to 1.2 eV off in separate checks of changing the contact, and on the other eleven it was 0.30 eV off, against 0.58 eV for predicting none, with barriers that were 0.16 eV too low on average, and nearly 0.4 eV on ZnS, ZnTe and CdTe. The difference between two contacts on one III–V crystal was worse than predicting none, and so was that between two nitrides or other such compounds on Si or Ge. On Ge, counting a later comparison, six of the seven contacts that were calculated under 0.35 eV measure 0.49 to 0.60. The ordered alloys, InAs, GaSb, AlSb, AlP, BP, BAs, BeTe, CdSe, the polar faces of CdS, compound contacts on any of these but Si and Ge, hole barriers, interface energies and the effect of changing the face are unchecked.", "properties": {"electron barrier": {"bar": "missed, with an error in a change of 0.42 eV, against a bar of 0.40 and 1.50 for predicting no change, once two partly finished cases are counted", "least_change_taken_as_resolved": "0.45 eV"}}, "failed": {"a barrier's change between two contacts on one III–V crystal": "an error in a change of 0.22 eV, against a bar of 0.40 and 0.17 for predicting no change", "a barrier's change between two nitrides or other such compounds on Si or Ge": "an error in a change of 0.36 eV, against a bar of 0.40 and 0.26 for predicting no change"}}, "notes": ["every interface is clean and at 0 K; the search lets the outer 3 to 4 Å of each crystal mix, which for a reactive metal can take up most or all of the contact, as that may be only 11 Å thick", "the search is short and can miss the lowest arrangement, and the barriers have no image lowering or band bending", "the k-mesh is shifted to leave out the zone's centre, so states at a band's very edge aren't sampled; a negative barrier means that the Fermi level lies in the band, and its size is rough", "VASP supplied the band edges' small steps from the k-mesh to the true extrema, and the spin–orbit shift"], "caution": "Some of these results are doubtful; see the notes after them.", "electron_barrier_eV": 0.51, "hole_barrier_eV": 0.83, "hse06_band_gap_eV": 1.34, "interface_energy_J_per_m2": 0.09, "interface_energy_with_no_reservoir_J_per_m2": 0.79, "values_are": "means over the cells", "cells_without_a_result": 0, "barrier_standard_error_eV": 0.22, "barrier_standard_error_is": "from the difference between a cell's two interfaces", "chemical_potentials_against_the_elements_eV": {"In": -0.38, "P": -0.38, "Ti": -0.65, "Si": -1.08}, "cells": [{"contact_face": "(11-21)", "contact_strains_percent": [4.4, 2.4], "area_angstrom2": 87.1, "formula": "In40P47Si23Ti46", "electron_barrier_eV": 0.51, "hole_barrier_eV": 0.83, "interface_energy_J_per_m2": 0.09, "rough_electron_barriers_at_the_semiconductors_upper_and_lower_faces_from_the_field_in_its_middle_eV": [0.72, 0.29], "k_mesh": [4, 4, 1], "largest_force_eV_per_angstrom": 0.101, "relaxation_settled": true, "thickest_mixed_layer_angstrom": 2.9, "contact_atoms": 69, "contact_atoms_over_3.6_angstrom_from_the_semiconductors": 35, "structure_from_the_learned_potential": {"lattice_angstrom": [[4.174, 8.349, 0.0], [-8.349, 4.174, 0.0], [2.166, -5.72, 38.041]], "species": ["Ti", "Ti", "Ti", "Ti", "Ti", "Ti", "Ti", "Si", "Si", "Si", "P", "Ti", "Si", "Ti", "Ti", "Si", "Ti", "Ti", "Ti", "Ti", "P", "P", "Ti", "P", "P", "P", "In", "In", "In", "In", "In", "P", "P", "P", "P", "P", "In", "In", "In", "In", "In", "P", "P", "P", "P", "P", "In", "In", "In", "In", "In", "P", "P", "P", "P", "P", "In", "In", "In", "In", "In", "P", "P", "P", "P", "P", "In", "In", "In", "In", "In", "P", "P", "P", "P", "P", "In", "In", "In", "In", "In", "P", "P", "P", "P", "P", "In", "In", "In", "In", "In", "P", "P", "P", "P", "P", "In", "In", "In", "In", "In", "P", "P", "P", "P", "P", "Ti", "P", "Ti", "Ti", "Ti", "Ti", "Ti", "Ti", "Ti", "Si", "Si", "Si", "Ti", "Ti", "Si", "Si", "Si", "Ti", "Ti", "Ti", "Ti", "Ti", "Ti", "Ti", "Ti", "Si", "Si", "Si", "Ti", "Ti", "Si", "Si", "Si", "Ti", "Ti", "Ti", "Ti", "Ti", "Ti", "Ti", "Ti", "Si", "Si", "Si", "Ti", "Ti", "Si", "Si", "Si", "Ti"], "cartesian_positions_angstrom": [[-1.423, 6.243, -15.858], [-2.523, 9.44, -15.867], [1.768, 7.329, -15.844], [-4.542, 6.997, -15.819], [-0.364, 1.407, -15.808], [-3.368, 2.146, -15.767], [1.024, 4.238, -15.079], [-4.958, 9.514, -14.878], [-1.554, 3.701, -14.722], [-6.488, 5.886, -14.678], [-1.217, 10.979, -14.525], [-0.372, 8.37, -14.069], [-2.76, 7.404, -14.057], [-3.698, 11.807, -14.119], [-4.023, 4.832, -14.117], [2.26, 8.955, -13.902], [1.937, 6.457, -13.018], [-1.117, 5.593, -12.981], [-5.22, 7.546, -12.952], [-0.015, 2.205, -12.874], [-6.26, 5.021, -12.554], [0.911, 4.359, -12.512], [-2.257, 8.378, -11.667], [-4.193, 9.923, -12.22], [-3.354, 6.172, -12.09], [0.058, 7.509, -11.82], [-1.718, 2.002, -10.6], [-1.631, 11.075, -10.959], [-7.035, 6.346, -10.23], [2.272, 6.36, -10.217], [-1.76, 6.03, -9.966], [-2.136, 8.379, -9.055], [-2.058, 3.899, -8.772], [2.056, 4.216, -8.847], [-6.287, 4.251, -8.902], [2.134, 8.472, -8.838], [-0.042, 8.397, -7.485], [-4.224, 4.185, -7.392], [-4.153, 8.308, -7.444], [0.021, -0.033, -7.346], [0.026, 4.181, -7.272], [-4.192, 2.086, -5.929], [-4.166, 6.262, -5.918], [-4.168, 10.384, -5.922], [0.016, 2.062, -5.874], [-0.01, 6.33, -5.924], [2.087, 6.262, -4.428], [-2.087, 2.087, -4.428], [-2.087, 6.262, -4.428], [-2.087, 10.436, -4.428], [-6.262, 6.262, -4.428], [2.087, 8.349, -2.952], [-2.087, 4.174, -2.952], [-2.087, 8.349, -2.952], [-6.262, 4.174, -2.952], [2.087, 4.174, -2.952], [-4.174, 8.349, -1.476], [0.0, 0.0, -1.476], [0.0, 4.174, -1.476], [0.0, 8.349, -1.476], [-4.174, 4.174, -1.476], [-4.174, 10.436, 0.0], [0.0, 2.087, 0.0], [0.0, 6.262, 0.0], [-4.174, 2.087, 0.0], [-4.174, 6.262, 0.0], [-2.087, 6.262, 1.476], [-2.087, 10.436, 1.476], [-6.262, 6.262, 1.476], [2.087, 6.262, 1.476], [-2.087, 2.087, 1.476], [-2.087, 8.349, 2.952], [-6.262, 4.174, 2.952], [2.087, 4.174, 2.952], [2.087, 8.349, 2.952], [-2.087, 4.174, 2.952], [0.0, 4.174, 4.428], [0.0, 8.349, 4.428], [-4.174, 4.174, 4.428], [-4.174, 8.349, 4.428], [0.0, 0.0, 4.428], [0.019, 6.247, 5.923], [-4.175, 2.088, 5.918], [-4.196, 6.263, 5.89], [-4.14, 10.422, 5.893], [-0.028, 2.108, 5.895], [-6.299, 6.314, 7.363], [2.149, 6.17, 7.381], [-2.095, 2.169, 7.414], [-2.111, 6.252, 7.364], [-2.076, 10.39, 7.418], [2.121, 8.334, 8.723], [-6.243, 4.202, 8.784], [-2.175, 8.303, 8.91], [-2.08, 4.236, 8.947], [-6.181, 8.307, 8.981], [0.037, 7.785, 10.077], [-8.341, 4.238, 10.232], [-4.218, 4.851, 10.286], [0.052, 4.567, 10.448], [-4.156, 8.057, 10.683], [-0.78, 2.09, 11.615], [-5.604, 3.736, 12.283], [2.828, 7.181, 12.39], [-0.369, 9.084, 12.452], [-1.926, 5.722, 12.515], [0.38, 6.649, 12.674], [-6.455, 6.763, 13.044], [-4.33, 5.597, 13.198], [-7.644, 4.623, 13.233], [-2.319, 1.187, 13.252], [-2.407, 8.109, 13.27], [-5.43, 8.916, 13.351], [-0.281, 3.69, 13.367], [-0.896, 10.796, 14.211], [-3.43, 10.245, 14.465], [-2.725, 3.531, 14.484], [-0.033, 8.149, 14.784], [2.57, 7.435, 14.848], [-1.657, 6.05, 14.914], [0.934, 5.308, 14.984], [-3.988, 7.343, 15.202], [-0.568, 1.515, 15.239], [-6.533, 6.757, 15.566], [-5.151, 9.506, 16.314], [-3.084, 11.982, 16.302], [-0.902, 3.965, 16.33], [-4.059, 4.704, 16.311], [-1.981, 8.766, 16.335], [1.156, 9.806, 16.332], [0.446, 6.728, 17.185], [-2.077, 6.136, 17.431], [2.818, 7.772, 17.402], [1.349, 4.038, 17.743], [-0.273, 1.87, 17.784], [-4.412, 7.446, 17.776], [-6.038, 5.29, 17.885], [-3.337, 9.905, 18.193], [-2.613, 3.197, 18.161], [-5.144, 2.626, 18.441], [1.483, 8.894, 19.283], [-1.69, 7.844, 19.291], [-3.765, 5.395, 19.276], [-7.916, 3.999, 19.282], [2.554, 5.71, 19.31], [-0.631, 4.648, 19.29], [-6.521, 6.763, 20.12], [-0.717, 2.028, 20.323], [-4.157, 7.851, 20.334], [-5.636, 4.107, 20.622], [-3.061, 10.292, 20.755], [-3.069, 3.312, 20.681], [-0.484, 9.497, 20.848], [-1.951, 5.751, 21.211], [2.939, 7.387, 21.227], [0.41, 6.823, 21.434]]}, "structure_relaxed_in_r2scan": {"lattice_angstrom": [[4.174, 8.349, 0.0], [-8.349, 4.174, 0.0], [2.16, -5.686, 38.045]], "species": ["Ti", "Ti", "Ti", "Ti", "Ti", "Ti", "Ti", "Si", "Si", "Si", "P", "Ti", "Si", "Ti", "Ti", "Si", "Ti", "Ti", "Ti", "Ti", "P", "P", "Ti", "P", "P", "P", "In", "In", "In", "In", "In", "P", "P", "P", "P", "P", "In", "In", "In", "In", "In", "P", "P", "P", "P", "P", "In", "In", "In", "In", "In", "P", "P", "P", "P", "P", "In", "In", "In", "In", "In", "P", "P", "P", "P", "P", "In", "In", "In", "In", "In", "P", "P", "P", "P", "P", "In", "In", "In", "In", "In", "P", "P", "P", "P", "P", "In", "In", "In", "In", "In", "P", "P", "P", "P", "P", "In", "In", "In", "In", "In", "P", "P", "P", "P", "P", "Ti", "P", "Ti", "Ti", "Ti", "Ti", "Ti", "Ti", "Ti", "Si", "Si", "Si", "Ti", "Ti", "Si", "Si", "Si", "Ti", "Ti", "Ti", "Ti", "Ti", "Ti", "Ti", "Ti", "Si", "Si", "Si", "Ti", "Ti", "Si", "Si", "Si", "Ti", "Ti", "Ti", "Ti", "Ti", "Ti", "Ti", "Ti", "Si", "Si", "Si", "Ti", "Ti", "Si", "Si", "Si", "Ti"], "cartesian_positions_angstrom": [[-1.406, 6.28, -15.846], [-2.503, 9.421, -15.836], [1.755, 7.325, -15.845], [-4.545, 6.994, -15.797], [-0.392, 1.392, -15.788], [-3.36, 2.138, -15.75], [1.019, 4.222, -15.062], [-4.95, 9.514, -14.897], [-1.569, 3.702, -14.736], [-6.495, 5.85, -14.683], [-1.208, 10.974, -14.518], [-0.388, 8.379, -13.952], [-2.747, 7.42, -14.04], [-3.702, 11.78, -14.093], [-4.042, 4.823, -14.122], [2.256, 8.905, -13.873], [1.933, 6.417, -13.038], [-1.124, 5.582, -13.014], [-5.241, 7.519, -12.969], [-0.031, 2.163, -12.903], [-6.264, 5.003, -12.553], [0.889, 4.331, -12.46], [-2.328, 8.388, -11.655], [-4.217, 9.908, -12.224], [-3.352, 6.15, -12.098], [0.049, 7.4, -11.718], [-1.77, 2.043, -10.659], [-1.498, 11.041, -10.922], [-7.055, 6.328, -10.236], [2.248, 6.367, -10.218], [-1.719, 6.094, -9.935], [-2.131, 8.441, -9.04], [-2.044, 3.942, -8.787], [2.047, 4.21, -8.868], [-6.275, 4.25, -8.9], [2.134, 8.491, -8.857], [-0.03, 8.407, -7.479], [-4.21, 4.212, -7.393], [-4.161, 8.323, -7.451], [0.021, -0.031, -7.359], [0.032, 4.181, -7.273], [-4.188, 2.101, -5.929], [-4.166, 6.28, -5.914], [-4.174, 10.393, -5.919], [0.016, 2.062, -5.876], [-0.009, 6.334, -5.923], [2.087, 6.262, -4.428], [-2.087, 2.087, -4.428], [-2.087, 6.262, -4.428], [-2.087, 10.436, -4.428], [-6.262, 6.262, -4.428], [2.087, 8.349, -2.952], [-2.087, 4.174, -2.952], [-2.087, 8.349, -2.952], [-6.262, 4.174, -2.952], [2.087, 4.174, -2.952], [-4.174, 8.349, -1.476], [0.0, 0.0, -1.476], [0.0, 4.174, -1.476], [0.0, 8.349, -1.476], [-4.174, 4.174, -1.476], [-4.174, 10.436, 0.0], [0.0, 2.087, 0.0], [0.0, 6.262, 0.0], [-4.174, 2.087, 0.0], [-4.174, 6.262, 0.0], [-2.087, 6.262, 1.476], [-2.087, 10.436, 1.476], [-6.262, 6.262, 1.476], [2.087, 6.262, 1.476], [-2.087, 2.087, 1.476], [-2.087, 8.349, 2.952], [-6.262, 4.174, 2.952], [2.087, 4.174, 2.952], [2.087, 8.349, 2.952], [-2.087, 4.174, 2.952], [0.0, 4.174, 4.428], [0.0, 8.349, 4.428], [-4.174, 4.174, 4.428], [-4.174, 8.349, 4.428], [0.0, 0.0, 4.428], [0.014, 6.249, 5.922], [-4.175, 2.085, 5.916], [-4.202, 6.262, 5.894], [-4.137, 10.421, 5.888], [-0.035, 2.108, 5.887], [-6.314, 6.309, 7.365], [2.151, 6.166, 7.374], [-2.097, 2.168, 7.41], [-2.116, 6.244, 7.372], [-2.075, 10.372, 7.413], [2.136, 8.333, 8.724], [-6.249, 4.184, 8.774], [-2.176, 8.295, 8.924], [-2.08, 4.219, 8.953], [-6.175, 8.308, 8.985], [0.049, 7.755, 10.043], [-8.324, 4.18, 10.236], [-4.234, 4.887, 10.252], [0.07, 4.582, 10.44], [-4.167, 7.954, 10.692], [-0.718, 2.051, 11.63], [-5.608, 3.711, 12.228], [2.858, 7.212, 12.381], [-0.362, 9.103, 12.434], [-1.891, 5.734, 12.5], [0.411, 6.681, 12.658], [-6.468, 6.775, 13.066], [-4.327, 5.612, 13.167], [-7.612, 4.591, 13.248], [-2.319, 1.177, 13.245], [-2.379, 8.09, 13.239], [-5.409, 8.906, 13.355], [-0.322, 3.693, 13.342], [-0.895, 10.803, 14.212], [-3.435, 10.236, 14.447], [-2.71, 3.53, 14.466], [-0.028, 8.158, 14.769], [2.579, 7.441, 14.847], [-1.652, 6.049, 14.915], [0.936, 5.316, 14.968], [-3.99, 7.355, 15.178], [-0.568, 1.529, 15.245], [-6.533, 6.765, 15.556], [-5.155, 9.515, 16.318], [-3.089, 11.972, 16.305], [-0.895, 3.978, 16.328], [-4.061, 4.728, 16.281], [-1.981, 8.747, 16.353], [1.16, 9.804, 16.346], [0.444, 6.727, 17.181], [-2.073, 6.133, 17.443], [2.809, 7.779, 17.413], [1.346, 4.057, 17.747], [-0.277, 1.886, 17.792], [-4.417, 7.452, 17.771], [-6.037, 5.295, 17.865], [-3.336, 9.918, 18.196], [-2.627, 3.22, 18.162], [-5.149, 2.63, 18.47], [1.478, 8.912, 19.284], [-1.717, 7.85, 19.304], [-3.781, 5.42, 19.298], [-7.911, 4.021, 19.291], [2.568, 5.736, 19.293], [-0.65, 4.662, 19.282], [-6.534, 6.773, 20.104], [-0.727, 2.051, 20.336], [-4.177, 7.87, 20.339], [-5.644, 4.132, 20.653], [-3.043, 10.312, 20.75], [-3.101, 3.314, 20.675], [-0.486, 9.484, 20.869], [-1.956, 5.737, 21.242], [2.941, 7.4, 21.242], [0.409, 6.822, 21.416]]}}], "notes_on_the_results": {"notes": ["in cell 1 the two interfaces together are rich in the semiconductor's anions, as the search could choose among a face's endings and add atoms; a real contact with fewer to draw on could have another barrier", "in its cell the two crystals have mixed, so the interface isn't abrupt: the barrier there is that of the mixed layer found, and not of the contact's own crystal and face, and the interface energy includes the heat of that reaction, as far as this thin cell and short search let it go", "the search could add or remove atoms at the chemical potentials given, as if from a reservoir, and the interface energy includes what that gained; had the two crystals been their only source, with pure elements left over, the same cells would give 0.79 J/m², or less if those elements reacted in turn"]}, "run_times": ["structure search with the learned potential PET-MAD (156 atoms): 1,291 s on 16 vCPUs (AMD EPYC).", "r²SCAN relaxation in our DFT code (156 atoms): 311 s on 16 vCPUs (Intel Xeon).", "r²SCAN single point in our DFT code (156 atoms): 1,699 s on 16 vCPUs (Intel Xeon)."]}